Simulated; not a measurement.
{"formula": "Sr2NiRhGa4", "space_group": "Amm2", "property": "electric field gradients and quadrupole couplings", "method": {"name": "r²SCAN", "program": "our DFT code", "known_error": "In our tests on 74 crystals, 83 quadrupole couplings of various elements lay typically 10% from the measured ones, and within 25% four times in five, though small ones can be far off."}, "notes": ["The gradients are for atoms at rest. Vzz is the tensor's principal value of largest size. A coupling is the size of eQVzz/h, for the isotope's tabulated quadrupole moment Q (Stone, IAEA, INDC(NDS)-0833, 2021). A site's number counts its element's sites in the structure's order.", "The gradient at Ni is less sure than the known error says. In our repeats of gradients over 0.3 × 10²¹ V/m² that passed our other checks, our DFT code's and VASP's sizes differed by over a quarter at 17 of 48 sites of Ni and 12 of 44 of Ir, against 4% of all others."], "caution": "Some of these results are doubtful; see the notes after them.", "structure": {"cell": {"a": 7.197, "b": 4.103, "c": 11.208}, "sites": [["Sr", "2a", 0, 0, 0], ["Sr", "2b", 0.5, 0, 0.0997], ["Ni", "2a", 0, 0, 0.2678], ["Rh", "2b", 0.5, 0, 0.8304], ["Ga", "4c", 0.1823, 0, 0.7251], ["Ga", "4c", 0.3, 0, 0.3692]], "relaxed_in": "r²SCAN", "starting_structure": "a calculated one from the Open Quantum Materials Database"}, "values": {"sites": {"Sr1": {"Vzz_1e21_V_per_m2": -6.18, "asymmetry": 0.98, "isotope": "87Sr", "quadrupole_coupling_size_MHz": 45.6, "highest_NQR_line_MHz": 6.96}, "Sr2": {"Vzz_1e21_V_per_m2": -6.63, "asymmetry": 0.71, "isotope": "87Sr", "quadrupole_coupling_size_MHz": 48.9, "highest_NQR_line_MHz": 7.81}, "Ni": {"Vzz_1e21_V_per_m2": -2.81, "asymmetry": 0.95, "isotope": "61Ni", "quadrupole_coupling_size_MHz": 11.0, "highest_NQR_line_MHz": 6.29}, "Rh": {"Vzz_1e21_V_per_m2": 6.53, "asymmetry": 0.32}, "Ga1": {"Vzz_1e21_V_per_m2": 7.57, "asymmetry": 0.02, "Vzz_axis": "along c", "isotope": "69Ga", "quadrupole_coupling_size_MHz": 31.3, "highest_NQR_line_MHz": 15.6}, "Ga2": {"Vzz_1e21_V_per_m2": 8.01, "asymmetry": 0.08, "Vzz_axis": "at 68° to its shortest bond (to Ni)", "isotope": "69Ga", "quadrupole_coupling_size_MHz": 33.1, "highest_NQR_line_MHz": 16.6}}}, "ground_state": {"method": "r²SCAN", "program": "our DFT code", "energy_above_hull_meV_per_atom": 41, "magnetic_order": "none"}, "notes_on_the_results": {"notes": ["By Löwdin's projections, Ga1's p orbital along the axis of Vzz holds 0.72 electrons, and the two across it 0.79 each on average; Ga2's p orbital along the axis of Vzz holds 0.68 electrons, and the two across it 0.74 each on average. These counts move charge from anions to cations, so they compare only between sites with like neighbours, and to about 0.03 electron. In our tests an imbalance of under 0.2 electron followed the gradient poorly.", "At Sr1, Sr2, Ni and Rh, a coarser mesh of k-points may change the gradient by up to a quarter, or by 0.04 × 10²¹ V/m² where it is small.", "Where the asymmetry is near 1, Vzz's sign and axis say little."]}, "run_times": {"this_property": ["Our DFT code, r²SCAN single point with electric field gradients, 2 runs (8 atoms): 26 s (1,152 k-points) and 41 s (2,400 k-points) on 16 vCPUs (AMD EPYC).", "Our DFT code, r²SCAN single point (8 atoms, 540 k-points): 49 s on 4 vCPUs (AMD EPYC).", "Together these used 21 vCPU-minutes."]}}